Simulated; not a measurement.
{"formula": "BiCuOSe", "space_group": "P4/nmm", "property": "point defect", "of": {"defect": "Sn on Bi's site"}, "method": {"name": "DD-RSH-CAM supercell at one k-point, with the atoms held where r²SCAN left them after a search in PBEsol, and corrected for its size", "program": "VASP 6.6.1, with our DFT code for the band gap and the permittivities, and pydefect 0.10.1 for the correction", "known_error": "Seventeen donors' levels were 0.19 eV from measured ones on average, but the six deeper than 0.1 eV were 0.4 off and the worst 1.7."}, "notes": ["Charges from +1 to −1 were calculated, in a supercell of 64 atoms whose images lie 11.1 Å apart. There, at one mean-value k-point, away from Γ, VASP relaxed seven defect structures with PBEsol, and then, with r²SCAN, the best at each charge that the defect held. A relaxation stops, often at its first step in the second functional, once it is predicted to gain under 4 meV more in the first or 8 meV in the second, and that gain is counted. One that runs out of steps may have up to 50 meV left. The size correction (after Kumagai and Oba) uses a static permittivity of 40 to 136 by axis.", "Only the nearest neighbours are listed, so longer bonds may be left out.", "The remaining notes are on the crystal's structure and ground state.", "The ground state's two gaps alone don't show whether spin–orbit coupling has inverted the bands.", "r²SCAN puts Cu's and Ag's filled d levels too high, so such a compound's gap is typically 0.6 to 1.1 eV too narrow, and can close.", "With spin–orbit coupling a gap in r²SCAN is usually too narrow, unless the bands are inverted, so it needn't be nearer the real one than the gap without."], "caution": "Some of these results are doubtful; see the notes after them.", "values": {"host_band_gap_eV": 1.26, "stable_charges": [0, -1], "transition_levels": [{"charges": "0/-1", "above_valence_band_eV": null, "below_conduction_band_eV": null}]}, "structure": {"origin_choice": 2, "cell": {"a": 3.916, "c": 9.035}, "sites": [["Bi", "2c", 0.25, 0.25, 0.3612], ["Cu", "2a", 0.75, 0.25, 0], ["O", "2b", 0.75, 0.25, 0.5], ["Se", "2c", 0.25, 0.25, 0.8276]], "relaxed_in": "r²SCAN", "starting_structure": "a calculated one from the Materials Project"}, "ground_state": {"method": "r²SCAN", "program": "our DFT code", "energy_above_hull_meV_per_atom": 0, "magnetic_order": "none"}, "notes_on_the_results": {"notes": ["VASP then ran DD-RSH-CAM on two of the defect's structures and on the perfect cell, with the atoms held. Those are the states that were stable in r²SCAN or might become so, and the hybrid hasn't tested any other charge. The valence-band top is the perfect cell's highest level, moved by r²SCAN's step from its k-point to the true top, and the gap of 1.3 eV is DD-RSH-CAM's by our DFT code. These values leave out spin–orbit coupling, which narrows the ground state's gap by 0.35 eV. DD-RSH-CAM's share of exact exchange falls from 100% at short range to 8% at long range, which is the inverse of the crystal's electronic permittivity, and is half way between at 0.4 Å. In our tests DD-RSH-CAM gives Cu₂O its measured gap, but makes those of CuCl, CuBr and CuI 0.5 to 0.8 eV too wide.", "A carrier is widely spread in the hybrid. In so small a cell its exchange with itself and the size correction then make its level too deep, so that isn't settled. In our tests such acceptors came out 0.15 to 0.35 eV deeper than measured.", "As the Fermi level rises through the gap, the defect's charge goes from 0 to −1. (0/−1) isn't settled, and came out 0.27 eV above the valence-band top and 0.99 eV below the conduction-band bottom. No positive state was found to be stable in the gap.", "Counting from the valence-band top, the study from r²SCAN's energies, in HSE06's gap of 1.1 eV, has (0/−1) shallow, under 0.01 eV from the valence-band top by a hydrogen-like model.", "At a charge of −1, it has 4 O at 2.33 Å and 4 Se at 3.32 Å, where Bi had 4 O at 2.33 Å and 4 Se at 3.25 Å. At a charge of 0, with one unpaired electron, it has 4 O at 2.31 Å and 4 Se at 3.31 Å, where Bi had 4 O at 2.33 Å and 4 Se at 3.25 Å.", "At a charge of 0 a carrier has a wide orbital, which in so small a cell gains up to 0.14 eV too much by exchange with itself, so it may be bound that much less."]}, "run_times": {"this_property": ["Our DFT code, r²SCAN DFPT permittivity and Born charges with their ground state (8 atoms, 256 k-points, 1,014-point k-mesh for the density and further k-points of its own for the field's response): 49 s on 16 vCPUs (AMD EPYC).", "Our DFT code, RPA@r²SCAN dielectric matrix at one q-point with its ground state (8 atoms, 4 k-points, 1,244 empty bands, 150 eV screening cutoff): 21 s on 16 vCPUs (Intel Xeon).", "Our DFT code, DD-RSH-CAM single point (8 atoms, 147 k-points): 63 s on 16 vCPUs (Intel Xeon).", "Our DFT code, DD-RSH-CAM's screened stand-in single point with band energies (8 atoms, 147 k-points, bands at 6 k-points): 3.0 min on 16 vCPUs (Intel Xeon).", "Our DFT code, r²SCAN single point (8 atoms, 64 k-points): 7 s on 4 vCPUs (Intel Xeon).", "Our DFT code, r²SCAN single point (8 atoms, 256 k-points): 6 s on 4 vCPUs (Intel Xeon).", "Our DFT code, HSE06 single point with band energies (8 atoms, 147 k-points, bands at 6 k-points): 1.7 min on 16 vCPUs (Intel Xeon).", "Our DFT code, r²SCAN single point with band energies (8 atoms, 128 k-points, bands at 4 k-points): 8 s on 4 vCPUs (Intel Xeon).", "Our DFT code, r²SCAN DFPT Γ-point phonons, permittivity and Born charges with their ground state (8 atoms, 256 k-points, 1,014-point k-mesh for the density and further k-points of its own for the field's response): 2.1 min on 4 vCPUs (AMD EPYC 9R45).", "Our DFT code, r²SCAN DFPT Γ-point phonons with their ground state (8 atoms, 1,152 k-points): 6 s on one H100 GPU.", "pydefect, finite-size charge corrections, 7 runs: 2 to 3 s each on 4 vCPUs (AMD EPYC), summing to 17 s.", "Its runs, timed or not, include those on the perfect crystal, and the semilocal search for the defect's structures."]}}